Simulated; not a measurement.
{"material": "amorphous Ta₀.₇Hf₀.₃O₂.₃₅ on monolayer MoS₂", "family": "amorphous insulators on monolayer channels", "design": {"channel": "MoS2", "host": "Ta", "guest": "Hf", "share": 0.3, "nitrogen": 0}, "what": "one periodic stack of amorphous Ta₀.₇Hf₀.₃O₂.₃₅ and monolayer MoS₂, with two interfaces", "formula": "Hf10Mo12Ta24H8O84S24", "method": "A stack is periodic, with one perfect trigonal prismatic sheet of 12 formula units between the two faces of a film of the insulator. The film was melted and quenched alone by the learned potential PET-MAD, with every mass set to 25 u, and four hydrogens on each face, which extra anions balance (two H₂O in an oxide). Restraints kept it within 21 Å, the anions apart, and each hydrogen on an anion near its face. That potential, with D3's dispersion, laid the sheet on the film and set the stack's height. Then r²SCAN+rVV10 relaxed its atoms for up to about eight steps at Γ, and r²SCAN at one other k-point lined up the sheet and the film's middle by the potentials at their atoms. The insulator's edges are medians over 6 cells of the glass alone, which PET-MAD quenched and r²SCAN relaxed. They are from PBE0 with 1/ε∞ of exact exchange, in one snapshot of PET-MAD's zero-point and 300 K vibrations. The sheet is cut from the 2H crystal, as r²SCAN+rVV10 relaxes that. Its edges are the free sheet's in HSE06, each moved as spin–orbit coupling moves r²SCAN's. The code is our DFT code, but for the crystal, the spin–orbit shifts and the glass's ε∞, which are VASP's.", "check_against_measurements": {"summary": "This method failed its check, against 20 barriers for holes by photoemission on MoS₂ and WS₂ of one or more layers. A change of insulator was 1.31 eV off (root mean square), where 0.5 was allowed and predicting no change gives 1.28. The values were 1.0 eV off, and the worst, one each of TiO₂ and ZnO, 2.5 eV. Three changes of channel on silica were 0.95 eV off, against 0.57. Six conduction edges by internal photoemission were from 0.4 eV too low to 1.4 eV too high. These figures are from before hydrogen was tethered to the anions in the melt. The channel's gap, which the barrier for electrons subtracts, is unchecked, as are the density, the permittivity and the bonds.", "properties": {}}, "caveats": ["The barriers rest on the dipoles of the film's faces, which the potential and the assumed amount of hydrogen set, and the standard errors leave that out. The potential feels no long-range field, and nothing keeps a film unpolarised. So a stack's barriers are for the film's middle, between faces whose own can differ by 2 eV. An insulator that is grown on a sheet may meet it quite differently, and its screening of the sheet's gap isn't included.", "A stack has a gap if r²SCAN gives it over 0.3 eV at its one k-point. The others are averaged in, and the mean is unsound if they are the majority.", "By our own rule, a cell is partly crystallised if its cations' strongest Bragg peak is over half a perfect crystal's. Glassy ones have 0.15 to 0.4 of it, and some lie between.", "The hybrid's gaps of these glasses can miss those of real films by about 2 eV either way. Silica's is 9.9 eV against a measured 8.9 (Afanas'ev and Stesmans, 2000).", "The quick quench leaves defects in some films, such as molecules of water, or silicon with under four anions."], "this_stack": {"electron_barrier_ev": 1.26, "hole_barrier_ev": 2.397, "r2scan_gap_at_one_k_point_ev": 2.136}, "mean_of_all_stacks": {"electron_barrier_ev": 1.596, "hole_barrier_ev": 2.063, "percent_with_a_gap": 100.0}, "partly_crystallised": false, "strongest_bragg_peak_of_the_cations": 0.205, "closest_pair_across_without_hydrogen": {"atoms": "S–O", "angstrom": 3.13}, "hydrogens_on_no_anion": 0, "quench_ps": 14.1, "structure_from_learned_potential": {"lattice_angstrom": [[11.0, 0.0, 0.0], [-5.5, 9.526, 0.0], [0.0, 0.0, 27.146]], "sites_fractional": [["Mo", 0.158, 0.6439, 0.0625], ["S", 0.8245, 0.3109, 0.004], ["S", 0.8232, 0.3086, 0.1176], ["Mo", 0.3245, 0.9771, 0.063], ["S", 0.992, 0.6457, 0.0055], ["S", 0.9904, 0.6422, 0.1199], ["Mo", 0.1577, 0.1443, 0.0632], ["S", 0.8254, 0.8105, 0.0054], ["S", 0.8223, 0.8108, 0.1199], ["Mo", 0.3245, 0.4771, 0.0622], ["S", 0.992, 0.1431, 0.0049], ["S", 0.9892, 0.1441, 0.1194], ["Mo", 0.4908, 0.81, 0.0616], ["S", 0.1589, 0.4785, 0.0048], ["S", 0.1574, 0.4767, 0.1192], ["Mo", 0.4904, 0.3102, 0.062], ["S", 0.156, 0.9761, 0.0073], ["S", 0.1583, 0.9779, 0.1208], ["Mo", 0.657, 0.6434, 0.0622], ["S", 0.3234, 0.3098, 0.0052], ["S", 0.3256, 0.312, 0.1198], ["Mo", 0.8238, 0.9769, 0.0618], ["S", 0.4907, 0.6431, 0.0046], ["S", 0.4907, 0.6443, 0.1193], ["Mo", 0.6564, 0.1423, 0.0609], ["S", 0.3235, 0.8108, 0.0052], ["S", 0.3254, 0.8103, 0.1196], ["Mo", 0.824, 0.4771, 0.0617], ["S", 0.4886, 0.1431, 0.0046], ["S", 0.4926, 0.145, 0.1194], ["Mo", 0.9903, 0.8101, 0.0637], ["S", 0.6569, 0.4769, 0.0046], ["S", 0.6571, 0.4762, 0.1191], ["Mo", 0.9915, 0.3103, 0.0614], ["S", 0.6576, 0.9758, 0.0039], ["S", 0.657, 0.9766, 0.1182], ["O", 0.457, 0.9758, 0.2905], ["Ta", 0.9028, 0.2762, 0.7478], ["Hf", 0.3194, 0.8289, 0.5633], ["O", 0.9269, 0.444, 0.6045], ["O", 0.3679, 0.4697, 0.7865], ["O", 0.8157, 0.6004, 0.4125], ["O", 0.8946, 0.9457, 0.8165], ["O", 0.9079, 0.1088, 0.7403], ["O", 0.507, 0.7376, 0.488], ["O", 0.3102, 0.934, 0.7205], ["Ta", 0.1354, 0.4909, 0.4692], ["O", 0.6601, 0.1404, 0.7556], ["Ta", 0.4926, 0.7942, 0.653], ["O", 0.6091, 0.332, 0.3912], ["O", 0.2588, 0.4505, 0.5179], ["Ta", 0.2966, 0.0715, 0.8476], ["Ta", 0.8068, 0.417, 0.4042], ["O", 0.3464, 0.2418, 0.5346], ["O", 0.037, 0.6657, 0.6939], ["Ta", 0.9, 0.9955, 0.5116], ["Ta", 0.7999, 0.5788, 0.8228], ["Ta", 0.1432, 0.7828, 0.7535], ["O", 0.4535, 0.4539, 0.4543], ["O", 0.2901, 0.8834, 0.4154], ["Ta", 0.6122, 0.9395, 0.2789], ["O", 0.7472, 0.2339, 0.5602], ["O", 0.8189, 0.052, 0.5675], ["Ta", 0.411, 0.1203, 0.2846], ["O", 0.7166, 0.0597, 0.8606], ["Ta", 0.8431, 0.78, 0.3993], ["Ta", 0.8003, 0.4325, 0.5413], ["Hf", 0.4808, 0.3745, 0.8004], ["O", 0.7493, 0.0252, 0.4789], ["O", 0.4576, 0.9527, 0.4965], ["O", 0.1397, 0.3361, 0.4392], ["O", 0.7256, 0.5951, 0.2361], ["O", 0.2781, 0.0674, 0.2393], ["O", 0.4104, 0.4553, 0.346], ["O", 0.0059, 0.5028, 0.4275], ["Ta", 0.8844, 0.5251, 0.6617], ["O", 0.4642, 0.0656, 0.8547], ["O", 0.1645, 0.8867, 0.513], ["O", 0.501, 0.1991, 0.6618], ["Ta", 0.8363, 0.7773, 0.2603], ["O", 0.4323, 0.048, 0.5759], ["Hf", 0.6581, 0.1823, 0.8271], ["O", 0.7138, 0.5132, 0.6774], ["Ta", 0.4926, 0.0894, 0.713], ["Hf", 0.4548, 0.6404, 0.3647], ["O", 0.9468, 0.6636, 0.2766], ["O", 0.8441, 0.3666, 0.2246], ["O", 0.7368, 0.3765, 0.4791], ["O", 0.3021, 0.4653, 0.6848], ["O", 0.8715, 0.3066, 0.8116], ["O", 0.7245, 0.043, 0.3303], ["O", 0.0536, 0.1992, 0.5329], ["Hf", 0.4309, 0.3216, 0.389], ["Hf", 0.6258, 0.554, 0.6168], ["O", 0.6239, 0.375, 0.5764], ["O", 0.1824, 0.1262, 0.8066], ["Ta", 0.2283, 0.2804, 0.6568], ["Hf", 0.634, 0.037, 0.5387], ["O", 0.847, 0.36, 0.6978], ["Ta", 0.2302, 0.2816, 0.4916], ["O", 0.0289, 0.8839, 0.7385], ["O", 0.5557, 0.981, 0.6752], ["O", 0.3425, 0.1526, 0.3437], ["O", 0.4637, 0.2075, 0.7665], ["Hf", 0.9501, 0.2697, 0.5765], ["Ta", 0.3842, 0.8079, 0.4474], ["Ta", 0.0052, 0.7726, 0.5573], ["O", 0.4283, 0.3864, 0.6262], ["O", 0.8643, 0.9791, 0.3986], ["O", 0.5743, 0.2926, 0.27], ["O", 0.7182, 0.8549, 0.2507], ["O", 0.3979, 0.2734, 0.8603], ["O", 0.2233, 0.6704, 0.7678], ["O", 0.6673, 0.0646, 0.2248], ["O", 0.2454, 0.6899, 0.5013], ["O", 0.6577, 0.5703, 0.7861], ["O", 0.0652, 0.0546, 0.4745], ["O", 0.4881, 0.7532, 0.3059], ["O", 0.6825, 0.3855, 0.8397], ["O", 0.9886, 0.4051, 0.5184], ["O", 0.191, 0.005, 0.9052], ["O", 0.937, 0.8993, 0.562], ["O", 0.9315, 0.6185, 0.5147], ["O", 0.3009, 0.1871, 0.4401], ["O", 0.8444, 0.7182, 0.8708], ["Hf", 0.7728, 0.4547, 0.2695], ["O", 0.0377, 0.8693, 0.4017], ["O", 0.6047, 0.7133, 0.6388], ["O", 0.8208, 0.7739, 0.3299], ["O", 0.8396, 0.4356, 0.3363], ["O", 0.201, 0.8935, 0.8124], ["Ta", 0.2934, 0.5477, 0.7441], ["O", 0.4456, 0.7183, 0.7182], ["O", 0.9596, 0.6315, 0.7879], ["O", 0.6269, 0.6016, 0.5433], ["Ta", 0.7388, 0.0409, 0.4021], ["O", 0.8015, 0.8033, 0.4747], ["O", 0.5289, 0.8749, 0.5811], ["O", 0.5458, 0.8896, 0.4039], ["O", 0.8483, 0.6259, 0.6014], ["Hf", 0.1921, 0.9769, 0.4465], ["O", 0.1417, 0.7887, 0.5998], ["O", 0.2427, 0.1335, 0.6218], ["O", 0.305, 0.6221, 0.4143], ["O", 0.3163, 0.713, 0.6243], ["O", 0.1697, 0.1794, 0.714], ["O", 0.0677, 0.274, 0.6327], ["O", 0.0931, 0.4012, 0.7456], ["O", 0.7967, 0.229, 0.409], ["O", 0.001, 0.9136, 0.2314], ["Ta", 0.0323, 0.0396, 0.7634], ["Ta", 0.5908, 0.6354, 0.4798], ["Ta", 0.4244, 0.2109, 0.5929], ["O", 0.6263, 0.6894, 0.4041], ["H", 0.1064, 0.9692, 0.2323], ["H", 0.0171, 0.6913, 0.3018], ["H", 0.9336, 0.4089, 0.2085], ["H", 0.7211, 0.1653, 0.2191], ["H", 0.8363, 0.9825, 0.8291], ["H", 0.1117, 0.912, 0.909], ["H", 0.647, 0.9841, 0.8802], ["H", 0.8653, 0.8105, 0.8564]]}, "structure_after_r2scan": {"lattice_angstrom": [[11.0, 0.0, 0.0], [-5.5, 9.526, 0.0], [0.0, 0.0, 27.146]], "sites_fractional": [["Mo", 0.1058, 0.5836, 0.0659], ["S", 0.7724, 0.2501, 0.0079], ["S", 0.7712, 0.2491, 0.1225], ["Mo", 0.2733, 0.9168, 0.0657], ["S", 0.9391, 0.5837, 0.0084], ["S", 0.9387, 0.5833, 0.1234], ["Mo", 0.1061, 0.0839, 0.066], ["S", 0.7722, 0.7498, 0.0087], ["S", 0.7731, 0.7514, 0.1238], ["Mo", 0.2727, 0.4166, 0.0662], ["S", 0.9395, 0.0833, 0.0083], ["S", 0.9392, 0.0837, 0.1235], ["Mo", 0.4392, 0.7495, 0.0658], ["S", 0.1064, 0.4169, 0.0085], ["S", 0.105, 0.4165, 0.1235], ["Mo", 0.4392, 0.2499, 0.0661], ["S", 0.1049, 0.9159, 0.0088], ["S", 0.1073, 0.9171, 0.1231], ["Mo", 0.606, 0.5834, 0.0664], ["S", 0.2729, 0.2506, 0.0085], ["S", 0.2726, 0.2499, 0.1238], ["Mo", 0.7727, 0.917, 0.0659], ["S", 0.4395, 0.5826, 0.0086], ["S", 0.4394, 0.5836, 0.1238], ["Mo", 0.6055, 0.0828, 0.0654], ["S", 0.2726, 0.7495, 0.0082], ["S", 0.2729, 0.7502, 0.1234], ["Mo", 0.7722, 0.4167, 0.0657], ["S", 0.4394, 0.084, 0.0081], ["S", 0.4398, 0.083, 0.1234], ["Mo", 0.9388, 0.7499, 0.0661], ["S", 0.6054, 0.417, 0.0085], ["S", 0.6062, 0.4162, 0.1238], ["Mo", 0.9389, 0.2498, 0.0656], ["S", 0.606, 0.916, 0.008], ["S", 0.6053, 0.9165, 0.1233], ["O", 0.4748, 0.9936, 0.2777], ["Ta", 0.9106, 0.2853, 0.739], ["Hf", 0.3363, 0.8442, 0.5644], ["O", 0.9484, 0.4624, 0.6039], ["O", 0.3468, 0.4932, 0.7897], ["O", 0.8374, 0.6238, 0.4104], ["O", 0.9175, 0.9813, 0.8134], ["O", 0.9441, 0.1343, 0.7281], ["O", 0.5188, 0.7487, 0.4883], ["O", 0.3168, 0.9316, 0.717], ["Ta", 0.1491, 0.5063, 0.4687], ["O", 0.6764, 0.1626, 0.7563], ["Ta", 0.5042, 0.8087, 0.6548], ["O", 0.6228, 0.3588, 0.3931], ["O", 0.27, 0.4637, 0.5183], ["Ta", 0.3362, 0.0922, 0.8455], ["Ta", 0.8198, 0.4358, 0.4046], ["O", 0.3566, 0.2524, 0.535], ["O", 0.0507, 0.687, 0.6913], ["Ta", 0.9139, 0.0127, 0.5112], ["Ta", 0.7746, 0.5649, 0.814], ["Ta", 0.1434, 0.8004, 0.7531], ["O", 0.4625, 0.468, 0.4535], ["O", 0.3074, 0.9024, 0.4158], ["Ta", 0.6304, 0.9564, 0.2753], ["O", 0.7644, 0.2533, 0.5604], ["O", 0.8354, 0.0707, 0.5678], ["Ta", 0.4318, 0.1411, 0.2794], ["O", 0.7581, 0.0805, 0.8626], ["Ta", 0.8567, 0.8005, 0.3975], ["Ta", 0.8177, 0.4522, 0.5424], ["Hf", 0.4068, 0.3439, 0.7838], ["O", 0.7618, 0.0409, 0.4791], ["O", 0.4731, 0.9659, 0.4985], ["O", 0.1531, 0.3514, 0.4391], ["O", 0.7449, 0.6063, 0.2341], ["O", 0.2953, 0.0984, 0.2367], ["O", 0.4197, 0.4729, 0.3451], ["O", 0.019, 0.5161, 0.427], ["Ta", 0.8991, 0.5449, 0.6595], ["O", 0.5013, 0.0847, 0.8536], ["O", 0.1753, 0.9048, 0.5088], ["O", 0.5056, 0.2088, 0.6643], ["Ta", 0.8454, 0.7887, 0.2589], ["O", 0.4431, 0.0638, 0.5769], ["Hf", 0.6994, 0.2045, 0.8297], ["O", 0.7365, 0.5498, 0.6748], ["Ta", 0.4971, 0.0944, 0.7142], ["Hf", 0.4661, 0.6578, 0.3647], ["O", 0.9618, 0.6834, 0.2791], ["O", 0.8802, 0.3888, 0.2255], ["O", 0.7519, 0.4001, 0.4798], ["O", 0.333, 0.5026, 0.6835], ["O", 0.9086, 0.3055, 0.805], ["O", 0.73, 0.0528, 0.3304], ["O", 0.0671, 0.2128, 0.5325], ["Hf", 0.4409, 0.3364, 0.3863], ["Hf", 0.6423, 0.5756, 0.6148], ["O", 0.6357, 0.3866, 0.5787], ["O", 0.206, 0.1585, 0.8091], ["Ta", 0.2552, 0.3152, 0.6583], ["Hf", 0.6508, 0.0556, 0.5402], ["O", 0.843, 0.3762, 0.6952], ["Ta", 0.2444, 0.2965, 0.4911], ["O", 0.0558, 0.9246, 0.7338], ["O", 0.577, 0.9975, 0.6755], ["O", 0.3697, 0.1682, 0.3411], ["O", 0.4393, 0.1778, 0.7666], ["Hf", 0.9686, 0.2886, 0.5765], ["Ta", 0.3977, 0.8242, 0.4487], ["Ta", 0.0231, 0.7897, 0.5527], ["O", 0.4446, 0.4099, 0.6248], ["O", 0.8782, 0.9993, 0.3981], ["O", 0.5983, 0.3122, 0.267], ["O", 0.7218, 0.8581, 0.2467], ["O", 0.4317, 0.2949, 0.8502], ["O", 0.2127, 0.6812, 0.7708], ["O", 0.7239, 0.1, 0.2286], ["O", 0.259, 0.7058, 0.502], ["O", 0.6137, 0.4938, 0.7754], ["O", 0.079, 0.0716, 0.4733], ["O", 0.5039, 0.7749, 0.3079], ["O", 0.7514, 0.4064, 0.8463], ["O", 0.001, 0.4175, 0.5175], ["O", 0.2463, 0.0397, 0.9057], ["O", 0.9433, 0.9078, 0.5597], ["O", 0.9566, 0.6329, 0.5123], ["O", 0.3132, 0.2042, 0.4379], ["O", 0.7788, 0.6983, 0.8581], ["Hf", 0.7979, 0.4716, 0.2675], ["O", 0.0525, 0.8914, 0.3965], ["O", 0.6182, 0.7313, 0.6399], ["O", 0.8243, 0.79, 0.3284], ["O", 0.8503, 0.45, 0.3366], ["O", 0.2144, 0.918, 0.8099], ["Ta", 0.2908, 0.573, 0.7425], ["O", 0.4495, 0.7467, 0.7214], ["O", 0.9456, 0.6615, 0.7818], ["O", 0.6455, 0.6174, 0.5411], ["Ta", 0.7497, 0.0572, 0.4016], ["O", 0.8157, 0.8203, 0.4722], ["O", 0.5449, 0.894, 0.5829], ["O", 0.5589, 0.9029, 0.4051], ["O", 0.8594, 0.6306, 0.5951], ["Hf", 0.2036, 0.9948, 0.4424], ["O", 0.1554, 0.8068, 0.5973], ["O", 0.2586, 0.1592, 0.6257], ["O", 0.3166, 0.6385, 0.4153], ["O", 0.3289, 0.7277, 0.6243], ["O", 0.2327, 0.2414, 0.7229], ["O", 0.0904, 0.298, 0.6331], ["O", 0.0954, 0.4274, 0.7297], ["O", 0.8015, 0.2439, 0.4089], ["O", 0.0109, 0.9321, 0.2327], ["Ta", 0.0569, 0.0717, 0.7636], ["Ta", 0.6042, 0.649, 0.4779], ["Ta", 0.4376, 0.2274, 0.5941], ["O", 0.6384, 0.7023, 0.4032], ["H", 0.1152, 0.9887, 0.2321], ["H", 0.0262, 0.7112, 0.3064], ["H", 0.967, 0.4194, 0.2083], ["H", 0.7744, 0.2008, 0.2216], ["H", 0.8684, 0.0208, 0.8322], ["H", 0.1782, 0.9712, 0.9277], ["H", 0.6946, 0.0115, 0.8857], ["H", 0.8277, 0.7972, 0.8484]]}, "definitions": "The barrier for holes is the channel's valence edge less the insulator's, and that for electrons is the insulator's conduction edge less the channel's. By our own rule, the glass's valence edge passes over one filled level for every 20 anions, which in oxides usually puts it 0.2 to 0.7 eV under the highest, and with nitrogen can put it further. Its conduction edge passes over up to as many empty levels that are spread over fewer than ten atoms.", "run_times": ["r²SCAN and HSE06 on the channel in our DFT code, 2 runs (3 to 12 atoms): 8 to 30 s each on 16 vCPUs (AMD EPYC, Intel Xeon).", "melt, quench and vibrations of the glass with PET-MAD, 6 runs (97 atoms): 1,628 to 2,008 s each on 4 vCPUs (AMD EPYC).", "r²SCAN relaxation of the glass in our DFT code, 6 runs (97 atoms): 129 to 604 s each on 16 vCPUs (AMD EPYC, Intel Xeon).", "levels of the glass in our DFT code, once with HSE06 and twice with dielectric-dependent PBE0, 6 runs (97 atoms): 219 to 440 s each on 16 vCPUs (AMD EPYC, Intel Xeon).", "melt and quench of the film with PET-MAD, 16 runs (126 atoms): 765 to 1,824 s each on 4 vCPUs (AMD EPYC, Intel Xeon).", "relaxation of the sheet on the film with PET-MAD and D3, 16 runs (162 atoms): 427 to 564 s each on 4 vCPUs (AMD EPYC).", "r²SCAN+rVV10 relaxation of the stack in our DFT code, 16 runs (162 atoms): 81 to 314 s each on 16 vCPUs (AMD EPYC, Intel Xeon)."]}